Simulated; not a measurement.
{"formula": "Sr2ZnSnO5", "space_group": "Cmc2_1", "property": "Mössbauer parameters", "of": {"nucleus": "119Sn"}, "method": {"name": "r²SCAN", "program": "dft", "known_error": "In our tests its isomer shifts missed 27 measured ones by 0.12 mm/s on average, and its splittings were typically a quarter off, and too large for tin(II)."}, "notes": ["The parameters are for atoms at rest. Velocities are for the γ ray of 23.87 keV. The splitting has the sign of eQVzz, for the excited level's tabulated quadrupole moment Q of −132 mb (Stone, IAEA, INDC(NDS)-0833, 2021).", "The isomer shift is against CaSnO₃ or SnO₂, from the density at the nucleus by a straight line that is fitted to the measured shifts of 27 sites. How well it ranks similar crystals hasn't been tested.", "Spin–orbit coupling is left out, which can move the gradients at and beside Sn. In our tests it moved some heavy elements' by next to nothing, and Bi's in Bi₂Se₃ by over half.", "Where the asymmetry is near 1, the signs and Vzz's axis say little.", "The remaining notes are on the crystal's structure and ground state.", "The gap of an oxide of Zn, Cd, In or tetravalent Sn in r²SCAN is often half the real one."], "structure": {"cell": {"a": 3.305, "b": 14.142, "c": 10.568}, "sites": [["Sr", "4a", 0, 0.1007, 0], ["Sr", "4a", 0, 0.1309, 0.3769], ["Zn", "4a", 0, 0.4608, 0.2296], ["Sn", "4a", 0, 0.2143, 0.6637], ["O", "4a", 0, 0.067, 0.6385], ["O", "4a", 0, 0.28, 0.033], ["O", "4a", 0, 0.3055, 0.2901], ["O", "4a", 0, 0.357, 0.6814], ["O", "4a", 0, 0.4971, 0.8982]], "relaxed_in": "r²SCAN", "starting_structure": "a calculated one from the Alexandria database"}, "values": {"sites": {"Sn": {"isomer_shift_mm_per_s": 0.36, "quadrupole_splitting_mm_per_s": -0.95, "Vzz_1e21_V_per_m2": 10.3, "asymmetry": 0.84, "Vzz_axis": "at 89° to its shortest bond (to O)"}}}, "ground_state": {"method": "r²SCAN", "program": "dft", "energy_above_hull_meV_per_atom": 67, "magnetic_order": "none"}, "notes_on_the_results": {"notes": ["By Löwdin's projections, Sn's valence shell holds 0.84 s and 1.52 p electrons, of which the p orbital along the axis of Vzz holds 0.50 electrons, and the two across it 0.51 each on average. These counts move charge from anions to cations, so they compare only between sites with like neighbours, and to about 0.03 electron. In our tests an imbalance of under 0.2 electron followed the gradient poorly. In a few test crystals an s electron was worth about +3.6 mm/s of shift, and a p electron −0.4."]}, "run_times": {"this_property": ["r²SCAN single point with electric field gradients (18 atoms, 180 k-points): 42 s on 4 vCPUs (AMD EPYC).", "r²SCAN single point (18 atoms, 180 k-points): 72 s on 4 vCPUs (AMD EPYC).", "Together these used 7.6 vCPU-minutes."]}}